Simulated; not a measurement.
{"defect": "a vacancy of Ge", "place": "7.5 Å into the Ge from interface 1, the upper (001) face of Ge under HfO₂", "stack": "HfO₂ on Ge(001)", "series": ["the Ge vacancy in a stack of HfO₂ on Ge(001), by its depth at interface 1, the upper (001) face of Ge under HfO₂"], "model": "The clean cell has 215 atoms and is 11.4 × 11.4 Å in the plane. It repeats 15 Å of Ge and 13 Å of amorphous HfO₂, with no vacuum. The cell is a periodic stack of 15 Å of Ge(001), at its own r²SCAN lattice in the plane, and 13 Å of amorphous HfO₂, of about 10.0 g/cm³. The channel's two faces have 24 Ge–O and 4 Ge–H bonds, and 2 Ge–Ge between their own atoms. The film has just enough oxygen to close every shell. The learned potentials NEP89 and PET-MAD melted the film and cooled it over about 160 ps, with restraints that kept the faces' chosen bonds, the layers and a small dipole, and kept it from crystallising. It was chosen from several such quenches for a clean gap and a weak field in the channel, in r²SCAN. r²SCAN made and undid 12 defects in it, to let it settle, and relaxed its atoms and its period. A real interface has many local structures, and this is only one model.", "method": "Plane-wave PAW DFT in our DFT code, with waves that fade out about a cutoff of 510 eV and end at 561, the one k-point (¼, ¼, ¼) and 0.01 eV of Gaussian smearing. The meta-GGA r²SCAN and the screened hybrid HSE06 each relaxed all the atoms, at a fixed lattice. The learned potential PET-MAD, which knows no charge, relaxed 62 starts near this site and proposed 24 forms. Rough neutral single points, and then the relaxed states' orbitals, suggested which charges could be stable with the Fermi level between about -0.3 and 1.1 eV on HSE06's scale below. No charge past ±4 was tried, nor past ±2 in a cell that differs from the clean one only by an O atom or an added H. r²SCAN relaxed the likeliest forms, and some that were built by rule, with the charge +4, +3, +2, +1, 0, −1, −2, −3 or −4. In each charge that it held, it also relaxed any new form among the lowest two that another learned potential found from those forms and 32 or more distortions. That search had two rounds, whose starts and forms are counted together, repeats included. The second had more and other distortions, and handed up to twice as many forms to r²SCAN. HSE06 relaxed the lowest of them and further starts, with the charge +2, +1, 0, −1, −2, −3 or −4. Each charge's lowest state was then solved again, in every functional, with a free spin and a search for lower electronic states. A charge counts only if it stays at the defect. Its periodic images are removed by this study's own solution of Komsa and Pasquarello's model, with a Gaussian charge and a fitted dipole between layers of calculated permittivity, lined up at the far atoms. As a check, HSE06 relaxed each state again in a cell of twice the area, without that search. A layer's band edges are calculated apart, in the same functional on a k-mesh, and lined up by the potential at its inner atoms. They are the bulk material's, and lack a thin layer's confinement, though a monolayer's are those of the lone sheet. A crystal's have r²SCAN's shift from spin–orbit coupling, which nothing else has, and a glass's lie in the tails of its bands. No energy has vibrations or temperature.", "known_errors": "Against 10 measured levels of dangling bonds at Si and SiC under SiO₂, HSE06 was 0.58 eV off on average (28% of the gap). That failed our check, as it did no better between like cases than predicting no change. On Si its +1/0 levels were on average 0.31 eV too low (28%), and its 0/−1 levels 0.13 eV too high (12%). On SiC those of a C adatom over a second-layer C, which may not be the measured centre, were 2.01 eV too high (62%). Against 46 measured levels of main-group defects in bulk crystals, placed in the middle of such stacks' channels, HSE06 gave a value for 43, and was 0.13 eV off on average (7% of the gap). That missed our marks, but beat predicting no change between like cases. Against 24 measured levels of transition metals placed likewise, HSE06 was 0.18 eV off on average (13% of the gap). That passed our check. Against 9 measured levels in insulators, which are less surely assigned, HSE06 gave a value for 7, and was 0.54 eV off on average (8% of the insulator's calculated gap), mostly too low. That missed our marks, but beat predicting no change between like cases. Against 36 measured valence offsets at insulators, HSE06 was 0.73 eV off on average (36% of their size), mostly too low. That missed our marks, but beat predicting no change between like cases. HSE06's isotropic hyperfine couplings were a median of 22% from 9 measured ones. That missed our marks, but beat predicting no change between like cases. This stack's HSE06 barrier for holes from Ge into amorphous HfO₂, as a mean over its interfaces, is 0.86 eV (32%) under the median of 6 laboratories' measurements, which span 0.6 eV. This stack's HSE06 barrier for electrons from Ge into amorphous HfO₂, as a mean over its interfaces, is 1.05 eV (53%) over the median of 3 laboratories' measurements. A 4×4 k-mesh moved r²SCAN's formation energies of seven defects by up to 0.03 eV (about 1%) in a stack on Si that is 12 Å wide, and a Si vacancy's by 0.18 eV (about 5%) in one of 11 Å. The search for forms had one round unless the method says two, and it can miss a lower one, above all in a glass. After one round, a harder search put some charge over 0.1 eV lower in r²SCAN in 18 of 70 random defects, by 0.55 eV on average (19% of those formation energies) and up to 1.3. After two, a third round did so in 8 of 50 others, by 0.47 eV on average (23% of those formation energies) and up to 1.0. A state with fewer than two unpaired electrons had our DFT code's light search for lower electronic states, and its standard one lowered none of 180 such states. In 139 defects, VASP's r²SCAN levels on the same structures differed by 0.02 eV on average (0.8% of the first layer's HSE06 gap).", "notes": ["In r²SCAN charge 0 lies 0.19 eV lower, by its relaxation alone, once the defect has moved to a site nearby, which isn't counted here.", "A cell of twice the area moves HSE06's energy of charge −1 by +0.19 eV, −2 by +0.18 eV and −4 by -0.27 eV, so the values aren't converged to better than that.", "In HSE06 the far atoms' potential fits the model of charge −4 poorly, so its correction is less sure.", "At a level outside the gap of Ge, one of the two charges would in time give its carrier to those bands. It stays at the defect here, since this thin cell's gap is wider or its own atoms hold it.", "In the cell of twice the area, the stack rearranged far from the defect in charge +1 and 0, so that gives no check."], "conventions": "Edges, levels and orbitals count from each functional's own valence edge of Ge, where that layer comes nearest to the defect. A formation energy has the Fermi level there, and exchanges atoms with Ge. A solid element has its r²SCAN structure, a dense k-mesh, and no spin unless it's Cr, Mn, Fe, Co or Ni. Atoms keep their numbers in the clean stack. The near atoms' places count from the defect's centre, with z across the layers. Each is at its periodic image nearest that, so a bond may cross the cell's edge. An IAO charge is an atom's charge in our DFT code's intrinsic atomic orbitals. A distortion includes any shift of whole layers against each other, which so small a cell can exaggerate.", "the_site_in_the_clean_stack_in_HSE06": {"atoms": [{"atom": "Ge42", "bonds_angstrom": ["Ge 2.447", "Ge 2.455", "Ge 2.460", "Ge 2.462"], "bond_angles_degrees": [108.7, 108.7, 108.7, 109.8, 110.4, 110.4], "iao_charge": 0.0}], "distances_between_its_neighbours_angstrom": [3.99, 3.99, 4.0, 4.02, 4.03, 4.03]}, "band_edges_eV": {"HSE06": {"Ge": {"valence": 0.0, "conduction": 0.67}, "amorphous HfO₂": {"valence": -1.79, "conduction": 3.76}}, "HISS": {"Ge": {"valence": 0.0, "conduction": 0.93}, "amorphous HfO₂": {"valence": -2.11, "conduction": 4.25}}, "TASK": {"Ge": {"valence": 0.0, "conduction": 0.73}, "amorphous HfO₂": {"valence": -1.37, "conduction": 3.95}}, "r²SCAN": {"Ge": {"valence": 0.0, "conduction": 0.26}, "amorphous HfO₂": {"valence": -1.26, "conduction": 3.18}}, "G₀W₀ from HSE06, in the bulk crystal, on HSE06's scale, with no like correction to the defect's levels": {"known_error": "G₀W₀'s edges aren't shown to be better than the hybrids'.", "Ge": {"valence": -0.51, "conduction": 0.27}}}, "lowest held charges as the Fermi level rises through the gap of Ge": {"HSE06": ["0", "−1", "−2"], "HISS": ["0", "−1", "−2", "−3"], "TASK": ["0", "−1", "−2", "−3"], "r²SCAN": ["−1", "−2"]}, "charge_transition_levels": [{"charges": "+1/0", "eV": {"HSE06": -0.35, "HISS": -0.08, "TASK": -0.38, "r²SCAN": -0.47}, "against Ge": {"under the valence edge": ["HSE06", "HISS", "TASK", "r²SCAN"]}, "in_HSE06": {"both_charges_can_be_the_lowest": true, "note": "The two charges differ in their bonds, so the distortion and any relaxation energy include that rebonding, which may have a barrier.", "from the edges of Ge, eV": {"over_valence": -0.35, "under_conduction": 1.02}, "from the edges of amorphous HfO₂, eV": {"over_valence": 1.44, "under_conduction": 4.12}, "at the fixed atoms of charge +1": {"vertical_level_eV": -0.12, "relaxation_energy_eV": 0.23}, "at the fixed atoms of charge 0": {"vertical_level_eV": -0.51, "relaxation_energy_eV": 0.15}}}, {"charges": "0/−1", "eV": {"HSE06": 0.2, "HISS": 0.38, "TASK": 0.32, "r²SCAN": 0.0}, "against Ge": {"in the gap": ["HSE06", "HISS", "TASK", "r²SCAN"]}, "in_HSE06": {"both_charges_can_be_the_lowest": true, "mass_weighted_distortion_angstrom_root_u": 16.8, "note": "The two charges differ in their bonds, so the distortion and any relaxation energy include that rebonding, which may have a barrier.", "note_on_the_distortion": "Its largest move is Hf119's, about 13 Å from the defect, and may be a rearrangement of the stack's own. The atoms within 5 Å of the defect give 3.8 Å√u.", "from the edges of Ge, eV": {"over_valence": 0.2, "under_conduction": 0.47}, "from the edges of amorphous HfO₂, eV": {"over_valence": 1.99, "under_conduction": 3.56}, "at the fixed atoms of charge 0": {"vertical_level_eV": 0.24, "relaxation_energy_eV": 0.04}, "at the fixed atoms of charge −1": {"vertical_level_eV": -0.04, "relaxation_energy_eV": 0.24}}}, {"charges": "−1/−2", "eV": {"HSE06": 0.23, "HISS": 0.53, "TASK": 0.38, "r²SCAN": 0.05}, "against Ge": {"in the gap": ["HSE06", "HISS", "TASK", "r²SCAN"]}, "in_HSE06": {"both_charges_can_be_the_lowest": true, "from the edges of Ge, eV": {"over_valence": 0.23, "under_conduction": 0.44}, "from the edges of amorphous HfO₂, eV": {"over_valence": 2.02, "under_conduction": 3.53}, "at the fixed atoms of charge −1": {"vertical_level_eV": 0.44, "relaxation_energy_eV": 0.21}, "at the fixed atoms of charge −2": {"vertical_level_eV": 0.08, "relaxation_energy_eV": 0.15}, "eV in a cell of twice the area": 0.22}}, {"charges": "−2/−3", "eV": {"HSE06": 0.69, "HISS": 0.88, "TASK": 0.7, "r²SCAN": 0.53}, "against Ge": {"over the conduction edge": ["HSE06", "r²SCAN"], "in the gap": ["HISS", "TASK"]}, "in_HSE06": {"both_charges_can_be_the_lowest": true, "from the edges of Ge, eV": {"over_valence": 0.69, "under_conduction": -0.03}, "from the edges of amorphous HfO₂, eV": {"over_valence": 2.49, "under_conduction": 3.07}, "at the fixed atoms of charge −2": {"vertical_level_eV": 0.81, "relaxation_energy_eV": 0.11}, "at the fixed atoms of charge −3": {"vertical_level_eV": 0.58, "relaxation_energy_eV": 0.11}, "eV in a cell of twice the area": 0.54}}, {"charges": "−3/−4", "eV": {"HSE06": 0.99, "HISS": 1.26, "TASK": 1.05, "r²SCAN": 0.81}, "against Ge": {"over the conduction edge": ["HSE06", "HISS", "TASK", "r²SCAN"]}, "in_HSE06": {"both_charges_can_be_the_lowest": true, "mass_weighted_distortion_angstrom_root_u": 2.6, "from the edges of Ge, eV": {"over_valence": 0.99, "under_conduction": -0.33}, "from the edges of amorphous HfO₂, eV": {"over_valence": 2.79, "under_conduction": 2.77}, "at the fixed atoms of charge −3": {"vertical_level_eV": 1.13, "relaxation_energy_eV": 0.14}, "at the fixed atoms of charge −4": {"vertical_level_eV": 0.85, "relaxation_energy_eV": 0.14}, "eV in a cell of twice the area": 0.7}}], "U = E(q+1) + E(q−1) − 2E(q), in eV, by q": {"0": {"HSE06": 0.55, "HISS": 0.46, "TASK": 0.69, "r²SCAN": 0.47}, "−1": {"HSE06": 0.03, "HISS": 0.15, "TASK": 0.07, "r²SCAN": 0.05}, "−2": {"HSE06": 0.46, "HISS": 0.35, "TASK": 0.31, "r²SCAN": 0.48}, "−3": {"HSE06": 0.3, "HISS": 0.39, "TASK": 0.35, "r²SCAN": 0.28}}, "charge_states": [{"charge": "+1", "formation_energy_eV": {"HSE06": 3.34, "HISS": 3.71, "r²SCAN": 3.28}, "in_HSE06": {"net_spin_moment_mu_B": 1, "atoms": [{"atom": "Ge53", "bonds_angstrom": {"Ge47": 2.475, "Ge61": 2.493, "Ge60": 2.517}, "bond_angles_degrees": [102.0, 104.1, 106.7], "iao_charge": -0.01, "iao_charge_in_the_clean_stack": 0.0}, {"atom": "Ge37", "bonds_angstrom": {"Ge45": 2.481, "Ge26": 2.528, "Ge29": 2.528}, "bond_angles_degrees": [101.5, 102.9, 107.0], "iao_charge": -0.02, "iao_charge_in_the_clean_stack": 0.0}, {"atom": "Ge34", "bonds_angstrom": {"Ge25": 2.449, "Ge43": 2.451, "Ge28": 2.492}, "bond_angles_degrees": [102.9, 107.0, 109.2], "iao_charge": -0.02, "iao_charge_in_the_clean_stack": 0.0}, {"atom": "Ge50", "bonds_angstrom": {"Ge57": 2.427, "Ge41": 2.44, "Ge58": 2.454}, "bond_angles_degrees": [109.6, 112.9, 114.5], "iao_charge": 0.07, "iao_charge_in_the_clean_stack": 0.0}, {"atom": "O111", "bonds_angstrom": {"Hf129": 1.989, "Hf142": 2.05}, "bond_angles_degrees": [158.1], "iao_charge": -0.78, "iao_charge_in_the_clean_stack": -0.79}, {"atom": "Hf160", "bonds_angstrom": {"O176": 1.995, "O183": 2.015, "O208": 2.043, "O156": 2.063, "O207": 2.265, "O184": 2.289}, "iao_charge": 1.56, "iao_charge_in_the_clean_stack": 1.55}, {"atom": "Hf119", "bonds_angstrom": {"O159": 2.01, "O195": 2.031, "O204": 2.062, "O148": 2.102, "O151": 2.246, "O190": 2.264}, "iao_charge": 1.55, "iao_charge_in_the_clean_stack": 1.56}, {"atom": "O125", "bonds_angstrom": {"Hf122": 2.044, "Hf153": 2.154, "Hf166": 2.335, "Hf202": 2.749}, "bond_angles_degrees": [81.9, 85.2, 100.9, 104.2, 124.8, 154.9], "iao_charge": -0.78, "iao_charge_in_the_clean_stack": -0.79}], "distances_across_the_defect_angstrom": {"Ge53–Ge37": 3.3, "Ge53–Ge34": 3.61, "Ge37–Ge34": 3.73, "Ge37–Ge50": 3.85, "Ge53–Ge50": 3.94, "Ge34–Ge50": 4.1}, "new_bonds_angstrom": {"O103–Hf199": 2.6, "O116–Hf188": 2.64, "Hf119–O148": 2.1, "Hf131–O198": 2.26, "O150–Hf197": 2.56, "Hf166–O173": 2.7}, "broken_bonds_angstrom": {"O111–Hf160": 3.13, "Hf119–O125": 3.05, "Hf119–O192": 3.26, "Hf153–O198": 2.97, "O176–Hf199": 3.02}, "largest_move_of_a_host_atom_angstrom": {"within 5 Å": 0.39, "beyond": 0.77}, "hirshfeld_spins": {"Ge34": 0.36, "Ge37": 0.13}, "hyperfine_couplings_MHz": [{"atom": "Ge34", "isotope": "Ge-73", "isotropic": -139.7, "principal_values": [-175.8, -121.9, -121.4]}, {"atom": "Ge37", "isotope": "Ge-73", "isotropic": -91.9, "principal_values": [-103.6, -86.6, -85.5]}, {"atom": "Ge45", "isotope": "Ge-73", "isotropic": -22.9, "principal_values": [-26.2, -21.6, -20.9]}, {"atom": "Ge43", "isotope": "Ge-73", "isotropic": -12.7, "principal_values": [-16.5, -11.4, -10.2]}], "localised_orbitals": [{"eV": -0.78, "spin": "up", "filling": 1.0, "share_on_the_near_atoms": 0.5, "largest_shares": {"Ge34": 0.19, "Ge37": 0.08, "Ge14": 0.03, "Ge35": 0.03}}, {"eV": -0.11, "spin": "down", "filling": 0.0, "share_on_the_near_atoms": 0.59, "largest_shares": {"Ge37": 0.17, "Ge34": 0.14, "Ge45": 0.04, "Ge29": 0.03}}, {"eV": -0.02, "spin": "up", "filling": 0.0, "share_on_the_near_atoms": 0.57, "largest_shares": {"Ge37": 0.12, "Ge50": 0.11, "Ge53": 0.08, "Ge34": 0.04}}, {"eV": 0.16, "spin": "down", "filling": 0.0, "share_on_the_near_atoms": 0.58, "largest_shares": {"Ge50": 0.17, "Ge34": 0.14, "Ge28": 0.04, "Ge37": 0.04}}], "included_correction_for_periodic_images_eV": 0.0, "near_atoms_angstrom": {"Ge53": [1.3, -1.18, 1.13], "Ge37": [1.29, 1.16, -1.19], "Ge34": [-1.34, -1.48, -1.31], "Ge50": [-1.51, 1.57, 1.43], "Ge60": [-0.05, -2.71, 2.61], "Ge26": [-0.09, 2.66, -2.68], "Ge25": [-2.83, -0.05, -2.64], "Ge61": [2.76, 0.06, 2.71], "Ge47": [2.75, -2.79, -0.07], "Ge57": [-2.88, -0.01, 2.66], "Ge29": [2.72, -0.11, -2.84], "Ge45": [2.77, 2.8, -0.06], "Ge58": [-0.03, 2.94, 2.82], "Ge28": [-0.05, -2.87, -2.93], "Ge41": [-2.92, 2.89, -0.06], "Ge43": [-2.91, -2.9, -0.08], "Ge18": [-1.5, 1.28, -4.13], "O111": [0.48, 3.84, -10.42], "Hf142": [1.79, 5.39, -10.13], "Hf129": [-0.45, 2.35, -11.37], "O176": [3.04, 3.77, -10.78], "Hf122": [5.45, 0.23, 11.0], "O151": [-5.7, -1.82, 11.07], "O183": [1.12, 2.3, -12.78], "O190": [-3.64, -2.45, 12.37], "O195": [3.66, -2.47, 12.58], "O148": [-5.69, -4.11, 11.4], "Hf160": [2.6, 3.67, -12.72], "Hf166": [-3.36, -0.4, 13.13], "O184": [2.51, 5.86, -12.06], "Hf153": [5.24, 0.81, -12.71], "Hf202": [4.82, 2.79, 12.8], "O204": [-4.84, -1.27, -13.19], "O156": [3.91, 2.25, -13.43], "O125": [-5.61, 0.21, 13.02], "Hf119": [5.59, -2.84, 13.07], "O207": [1.09, 4.48, 13.81], "O208": [3.61, 4.22, 13.67], "O159": [5.21, -3.97, -13.57]}}, "higher_forms_without_the_electronic_search": {"r²SCAN": [{"eV_higher": 0.13, "net_spin_moment_mu_B": 1}]}}, {"charge": "0", "formation_energy_eV": {"HSE06": 2.98, "HISS": 3.63, "r²SCAN": 2.8}, "in_HSE06": {"net_spin_moment_mu_B": 0, "atoms": [{"atom": "Ge53", "bonds_angstrom": {"Ge47": 2.499, "Ge60": 2.534, "Ge61": 2.555}, "bond_angles_degrees": [100.1, 100.4, 102.0], "iao_charge": 0.03, "iao_charge_in_the_clean_stack": 0.0}, {"atom": "Ge37", "bonds_angstrom": {"Ge45": 2.464, "Ge26": 2.54, "Ge29": 2.542}, "bond_angles_degrees": [99.6, 99.7, 105.3], "iao_charge": -0.08, "iao_charge_in_the_clean_stack": 0.0}, {"atom": "Ge34", "bonds_angstrom": {"Ge43": 2.457, "Ge25": 2.513, "Ge28": 2.534}, "bond_angles_degrees": [95.8, 98.5, 103.2], "iao_charge": -0.12, "iao_charge_in_the_clean_stack": 0.0}, {"atom": "Ge50", "bonds_angstrom": {"Ge57": 2.426, "Ge41": 2.44, "Ge58": 2.453}, "bond_angles_degrees": [110.5, 113.3, 115.6], "iao_charge": 0.1, "iao_charge_in_the_clean_stack": 0.0}, {"atom": "O111", "bonds_angstrom": {"Hf129": 1.987, "Hf142": 2.053}, "bond_angles_degrees": [158.2], "iao_charge": -0.78, "iao_charge_in_the_clean_stack": -0.79}, {"atom": "Hf160", "bonds_angstrom": {"O176": 1.992, "O183": 2.016, "O208": 2.043, "O156": 2.064, "O207": 2.264, "O184": 2.287}, "iao_charge": 1.55, "iao_charge_in_the_clean_stack": 1.55}, {"atom": "Hf119", "bonds_angstrom": {"O159": 2.01, "O195": 2.032, "O204": 2.062, "O148": 2.108, "O151": 2.243, "O190": 2.26}, "iao_charge": 1.55, "iao_charge_in_the_clean_stack": 1.56}, {"atom": "O125", "bonds_angstrom": {"Hf122": 2.042, "Hf153": 2.163, "Hf166": 2.342, "Hf202": 2.752}, "bond_angles_degrees": [81.9, 85.0, 100.6, 104.3, 124.7, 155.1], "iao_charge": -0.78, "iao_charge_in_the_clean_stack": -0.79}], "distances_across_the_defect_angstrom": {"Ge53–Ge34": 3.13, "Ge53–Ge37": 3.13, "Ge37–Ge34": 3.55, "Ge37–Ge50": 3.84, "Ge53–Ge50": 3.88, "Ge34–Ge50": 3.92}, "new_bonds_angstrom": {"O103–Hf199": 2.61, "Hf119–O148": 2.11, "Hf131–O198": 2.27, "O150–Hf197": 2.56, "Hf166–O173": 2.74}, "broken_bonds_angstrom": {"O111–Hf160": 3.13, "Hf119–O125": 3.04, "Hf119–O192": 3.25, "Hf153–O198": 2.96, "O176–Hf199": 3.03}, "largest_move_of_a_host_atom_angstrom": {"within 5 Å": 0.54, "beyond": 0.76}, "localised_orbitals": [{"eV": 0.24, "spin": "both", "filling": 0.0, "share_on_the_near_atoms": 0.56, "largest_shares": {"Ge50": 0.17, "Ge37": 0.08, "Ge34": 0.05, "Ge53": 0.04}}, {"eV": 0.48, "spin": "both", "filling": 0.0, "share_on_the_near_atoms": 0.58, "largest_shares": {"Ge50": 0.15, "Ge53": 0.13, "Ge47": 0.05, "Ge37": 0.03}}], "included_correction_for_periodic_images_eV": -0.02, "near_atoms_angstrom": {"Ge53": [1.16, -1.16, 1.0], "Ge37": [1.3, 1.15, -1.11], "Ge34": [-1.17, -1.4, -1.07], "Ge50": [-1.54, 1.59, 1.44], "Ge25": [-2.75, -0.1, -2.54], "Ge60": [-0.06, -2.71, 2.59], "Ge26": [-0.05, 2.65, -2.66], "Ge61": [2.7, 0.05, 2.64], "Ge47": [2.72, -2.77, -0.09], "Ge29": [2.72, -0.07, -2.83], "Ge57": [-2.89, -0.02, 2.66], "Ge45": [2.79, 2.83, -0.1], "Ge28": [-0.09, -2.83, -2.87], "Ge58": [-0.03, 2.95, 2.81], "Ge43": [-2.89, -2.89, -0.13], "Ge41": [-2.93, 2.91, -0.07], "Ge18": [-1.49, 1.27, -4.08], "O111": [0.48, 3.84, -10.42], "Hf142": [1.79, 5.4, -10.12], "Hf129": [-0.43, 2.35, -11.36], "O176": [3.04, 3.77, -10.78], "Hf122": [5.45, 0.23, 11.01], "O151": [-5.7, -1.83, 11.07], "O183": [1.13, 2.29, -12.78], "O190": [-3.64, -2.45, 12.37], "O195": [3.66, -2.47, 12.58], "O148": [-5.68, -4.11, 11.4], "Hf160": [2.6, 3.67, -12.72], "Hf166": [-3.34, -0.4, 13.12], "O184": [2.52, 5.86, -12.06], "Hf153": [5.25, 0.81, -12.69], "Hf202": [4.83, 2.79, 12.8], "O204": [-4.84, -1.27, -13.19], "O156": [3.91, 2.25, -13.43], "O125": [-5.61, 0.2, 13.03], "Hf119": [5.6, -2.83, 13.08], "O207": [1.1, 4.48, 13.81], "O208": [3.61, 4.22, 13.68], "O159": [5.22, -3.97, -13.57]}}, "higher_forms_without_the_electronic_search": {"r²SCAN": [{"eV_higher": 0.1, "net_spin_moment_mu_B": 0}]}}, {"charge": "−1", "formation_energy_eV": {"HSE06": 3.18, "HISS": 4.01, "r²SCAN": 2.8}, "in_HSE06": {"net_spin_moment_mu_B": 1, "atoms": [{"atom": "Ge53", "bonds_angstrom": {"Ge47": 2.492, "Ge60": 2.522, "Ge61": 2.546}, "bond_angles_degrees": [102.3, 102.4, 103.3], "iao_charge": 0.05, "iao_charge_in_the_clean_stack": 0.0}, {"atom": "Ge37", "bonds_angstrom": {"Ge45": 2.482, "Ge26": 2.535, "Ge29": 2.541}, "bond_angles_degrees": [96.5, 99.5, 102.6], "iao_charge": -0.11, "iao_charge_in_the_clean_stack": 0.0}, {"atom": "Ge34", "bonds_angstrom": {"Ge43": 2.482, "Ge25": 2.527, "Ge28": 2.535}, "bond_angles_degrees": [94.8, 98.1, 102.4], "iao_charge": -0.11, "iao_charge_in_the_clean_stack": 0.0}, {"atom": "Ge50", "bonds_angstrom": {"Ge57": 2.458, "Ge58": 2.467, "Ge41": 2.48}, "bond_angles_degrees": [104.9, 106.1, 109.8], "iao_charge": -0.03, "iao_charge_in_the_clean_stack": 0.0}], "distances_across_the_defect_angstrom": {"Ge53–Ge34": 3.12, "Ge53–Ge37": 3.2, "Ge37–Ge34": 3.42, "Ge37–Ge50": 3.61, "Ge53–Ge50": 3.66, "Ge34–Ge50": 3.66}, "largest_move_of_a_host_atom_angstrom": {"within 5 Å": 0.48, "beyond": 0.19}, "hirshfeld_spins": {"Ge50": 0.31, "Ge37": 0.08, "Ge34": 0.05}, "hyperfine_couplings_MHz": [{"atom": "Ge50", "isotope": "Ge-73", "isotropic": -135.3, "principal_values": [-166.9, -119.7, -119.4]}, {"atom": "Ge37", "isotope": "Ge-73", "isotropic": -86.5, "principal_values": [-92.6, -84.3, -82.6]}, {"atom": "Ge34", "isotope": "Ge-73", "isotropic": -40.8, "principal_values": [-44.7, -39.5, -38.3]}, {"atom": "Ge29", "isotope": "Ge-73", "isotropic": -16.8, "principal_values": [-21.7, -14.5, -14.3]}], "localised_orbitals": [{"eV": -0.35, "spin": "up", "filling": 1.0, "share_on_the_near_atoms": 0.44, "largest_shares": {"Ge37": 0.09, "Ge34": 0.08, "Ge43": 0.04, "Ge45": 0.03}}, {"eV": -0.28, "spin": "down", "filling": 1.0, "share_on_the_near_atoms": 0.44, "largest_shares": {"Ge34": 0.11, "Ge37": 0.08, "Ge43": 0.04, "Ge45": 0.03}}, {"eV": -0.03, "spin": "up", "filling": 1.0, "share_on_the_near_atoms": 0.47, "largest_shares": {"Ge50": 0.13, "Ge37": 0.06, "Ge34": 0.04, "Ge29": 0.04}}, {"eV": 0.42, "spin": "down", "filling": 0.0, "share_on_the_near_atoms": 0.56, "largest_shares": {"Ge37": 0.09, "Ge50": 0.08, "Ge53": 0.08, "Ge34": 0.07}}, {"eV": 0.52, "spin": "up", "filling": 0.0, "share_on_the_near_atoms": 0.55, "largest_shares": {"Ge53": 0.18, "Ge50": 0.05, "Ge47": 0.04, "Ge34": 0.04}}, {"eV": 0.72, "spin": "down", "filling": 0.0, "share_on_the_near_atoms": 0.6, "largest_shares": {"Ge50": 0.21, "Ge53": 0.11, "Ge41": 0.05, "Ge47": 0.05}}], "included_correction_for_periodic_images_eV": 0.07, "near_atoms_angstrom": {"Ge53": [1.14, -1.23, 1.07], "Ge37": [1.25, 1.1, -1.13], "Ge34": [-1.13, -1.36, -1.07], "Ge50": [-1.38, 1.41, 1.32], "Ge25": [-2.73, -0.06, -2.53], "Ge61": [2.68, 0.04, 2.65], "Ge26": [-0.01, 2.69, -2.65], "Ge60": [-0.11, -2.76, 2.64], "Ge47": [2.72, -2.77, -0.1], "Ge45": [2.76, 2.81, -0.13], "Ge57": [-2.9, 0.02, 2.67], "Ge29": [2.75, -0.02, -2.84], "Ge28": [-0.08, -2.8, -2.87], "Ge58": [-0.09, 2.91, 2.8], "Ge43": [-2.87, -2.85, -0.13], "Ge41": [-2.88, 2.88, -0.01], "Ge18": [-1.46, 1.31, -4.07]}}, "change of HSE06's formation energy in a cell of twice the area, eV": 0.19}, {"charge": "−2", "formation_energy_eV": {"HSE06": 3.41, "HISS": 4.53, "r²SCAN": 2.85}, "in_HSE06": {"net_spin_moment_mu_B": 0, "atoms": [{"atom": "Ge53", "bonds_angstrom": {"Ge60": 2.477, "Ge61": 2.488, "Ge47": 2.524}, "bond_angles_degrees": [102.6, 103.0, 107.8], "iao_charge": 0.02, "iao_charge_in_the_clean_stack": 0.0}, {"atom": "Ge37", "bonds_angstrom": {"Ge26": 2.522, "Ge45": 2.538, "Ge29": 2.546}, "bond_angles_degrees": [94.0, 98.1, 99.4], "iao_charge": -0.14, "iao_charge_in_the_clean_stack": 0.0}, {"atom": "Ge34", "bonds_angstrom": {"Ge25": 2.517, "Ge43": 2.544, "Ge28": 2.546}, "bond_angles_degrees": [91.9, 97.2, 97.3], "iao_charge": -0.14, "iao_charge_in_the_clean_stack": 0.0}, {"atom": "Ge50", "bonds_angstrom": {"Ge57": 2.468, "Ge58": 2.477, "Ge41": 2.548}, "bond_angles_degrees": [100.6, 101.8, 107.9], "iao_charge": -0.04, "iao_charge_in_the_clean_stack": 0.0}], "distances_across_the_defect_angstrom": {"Ge37–Ge34": 3.11, "Ge53–Ge34": 3.26, "Ge53–Ge37": 3.36, "Ge53–Ge50": 3.44, "Ge37–Ge50": 3.45, "Ge34–Ge50": 3.46}, "largest_move_of_a_host_atom_angstrom": {"within 5 Å": 0.53, "beyond": 0.19}, "localised_orbitals": [{"eV": -0.06, "spin": "both", "filling": 1.0, "share_on_the_near_atoms": 0.52, "largest_shares": {"Ge34": 0.13, "Ge37": 0.11, "Ge43": 0.06, "Ge45": 0.05}}, {"eV": 0.1, "spin": "both", "filling": 1.0, "share_on_the_near_atoms": 0.51, "largest_shares": {"Ge50": 0.08, "Ge37": 0.08, "Ge53": 0.06, "Ge34": 0.05}}, {"eV": 0.77, "spin": "both", "filling": 0.0, "share_on_the_near_atoms": 0.57, "largest_shares": {"Ge53": 0.16, "Ge50": 0.13, "Ge41": 0.06, "Ge47": 0.05}}], "included_correction_for_periodic_images_eV": 0.24, "near_atoms_angstrom": {"Ge37": [1.1, 1.04, -1.21], "Ge34": [-1.07, -1.19, -1.12], "Ge53": [1.14, -1.22, 1.28], "Ge50": [-1.25, 1.26, 1.31], "Ge25": [-2.77, -0.07, -2.59], "Ge47": [2.66, -2.72, -0.06], "Ge45": [2.68, 2.73, -0.18], "Ge26": [-0.01, 2.73, -2.72], "Ge61": [2.73, 0.02, 2.73], "Ge60": [-0.1, -2.81, 2.71], "Ge57": [-2.88, 0.01, 2.67], "Ge29": [2.72, 0.0, -2.87], "Ge43": [-2.81, -2.79, -0.17], "Ge41": [-2.81, 2.79, 0.0], "Ge28": [-0.12, -2.77, -2.88], "Ge58": [-0.09, 2.87, 2.8], "Ge18": [-1.5, 1.34, -4.1]}}, "change of HSE06's formation energy in a cell of twice the area, eV": 0.18}, {"charge": "−3", "formation_energy_eV": {"HSE06": 4.1, "HISS": 5.41, "r²SCAN": 3.39}, "in_HSE06": {"net_spin_moment_mu_B": 1, "atoms": [{"atom": "Ge53", "bonds_angstrom": {"Ge61": 2.491, "Ge60": 2.491, "Ge47": 2.492}, "bond_angles_degrees": [102.3, 102.6, 105.1], "iao_charge": -0.05, "iao_charge_in_the_clean_stack": 0.0}, {"atom": "Ge37", "bonds_angstrom": {"Ge26": 2.527, "Ge45": 2.548, "Ge29": 2.559}, "bond_angles_degrees": [93.7, 97.2, 99.2], "iao_charge": -0.11, "iao_charge_in_the_clean_stack": 0.0}, {"atom": "Ge34", "bonds_angstrom": {"Ge25": 2.512, "Ge43": 2.552, "Ge28": 2.558}, "bond_angles_degrees": [92.0, 96.5, 97.4], "iao_charge": -0.12, "iao_charge_in_the_clean_stack": 0.0}, {"atom": "Ge50", "bonds_angstrom": {"Ge57": 2.491, "Ge58": 2.501, "Ge41": 2.523}, "bond_angles_degrees": [99.1, 100.1, 102.8], "iao_charge": -0.1, "iao_charge_in_the_clean_stack": 0.0}], "distances_across_the_defect_angstrom": {"Ge37–Ge34": 3.06, "Ge53–Ge34": 3.24, "Ge53–Ge37": 3.29, "Ge37–Ge50": 3.3, "Ge34–Ge50": 3.32, "Ge53–Ge50": 3.46}, "largest_move_of_a_host_atom_angstrom": {"within 5 Å": 0.57, "beyond": 0.2}, "hirshfeld_spins": {"Ge53": 0.22, "Ge50": 0.13, "Ge47": 0.06, "Ge41": 0.06}, "hyperfine_couplings_MHz": [{"atom": "Ge53", "isotope": "Ge-73", "isotropic": -172.2, "principal_values": [-193.7, -162.0, -161.1]}, {"atom": "Ge50", "isotope": "Ge-73", "isotropic": -103.0, "principal_values": [-115.1, -97.5, -96.4]}, {"atom": "Ge47", "isotope": "Ge-73", "isotropic": -8.6, "principal_values": [-16.2, -5.1, -4.4]}, {"atom": "Ge41", "isotope": "Ge-73", "isotropic": -7.6, "principal_values": [-15.6, -3.7, -3.4]}], "localised_orbitals": [{"eV": 0.14, "spin": "down", "filling": 1.0, "share_on_the_near_atoms": 0.51, "largest_shares": {"Ge34": 0.12, "Ge37": 0.11, "Ge43": 0.06, "Ge45": 0.05}}, {"eV": 0.27, "spin": "up", "filling": 1.0, "share_on_the_near_atoms": 0.51, "largest_shares": {"Ge37": 0.08, "Ge50": 0.07, "Ge53": 0.06, "Ge34": 0.05}}, {"eV": 0.39, "spin": "down", "filling": 1.0, "share_on_the_near_atoms": 0.53, "largest_shares": {"Ge50": 0.1, "Ge37": 0.07, "Ge53": 0.06, "Ge34": 0.05}}, {"eV": 0.6, "spin": "up", "filling": 1.0, "share_on_the_near_atoms": 0.51, "largest_shares": {"Ge53": 0.13, "Ge50": 0.11, "Ge41": 0.05, "Ge47": 0.05}}, {"eV": 1.08, "spin": "down", "filling": 0.0, "share_on_the_near_atoms": 0.57, "largest_shares": {"Ge53": 0.18, "Ge50": 0.11, "Ge47": 0.06, "Ge41": 0.06}}], "included_correction_for_periodic_images_eV": 0.53, "near_atoms_angstrom": {"Ge37": [1.06, 1.03, -1.18], "Ge34": [-1.08, -1.16, -1.1], "Ge53": [1.18, -1.23, 1.22], "Ge50": [-1.24, 1.25, 1.18], "Ge25": [-2.79, -0.06, -2.58], "Ge45": [2.67, 2.72, -0.16], "Ge26": [-0.03, 2.73, -2.7], "Ge47": [2.71, -2.75, -0.02], "Ge61": [2.74, -0.01, 2.73], "Ge60": [-0.06, -2.8, 2.69], "Ge57": [-2.85, 0.05, 2.64], "Ge29": [2.71, -0.01, -2.85], "Ge43": [-2.81, -2.78, -0.16], "Ge58": [-0.13, 2.84, 2.76], "Ge28": [-0.11, -2.75, -2.85], "Ge41": [-2.84, 2.83, 0.03], "Ge18": [-1.52, 1.35, -4.1]}}, "change of HSE06's formation energy in a cell of twice the area, eV": 0.02}, {"charge": "−4", "formation_energy_eV": {"HSE06": 5.1, "HISS": 6.68, "r²SCAN": 4.2}, "in_HSE06": {"net_spin_moment_mu_B": 0, "atoms": [{"atom": "Ge53", "bonds_angstrom": {"Ge47": 2.473, "Ge61": 2.504, "Ge60": 2.515}, "bond_angles_degrees": [98.9, 99.9, 100.7], "iao_charge": -0.13, "iao_charge_in_the_clean_stack": 0.0}, {"atom": "Ge37", "bonds_angstrom": {"Ge26": 2.536, "Ge45": 2.562, "Ge29": 2.584}, "bond_angles_degrees": [93.3, 95.5, 98.2], "iao_charge": -0.08, "iao_charge_in_the_clean_stack": 0.0}, {"atom": "Ge34", "bonds_angstrom": {"Ge25": 2.509, "Ge43": 2.559, "Ge28": 2.573}, "bond_angles_degrees": [92.2, 95.6, 97.5], "iao_charge": -0.09, "iao_charge_in_the_clean_stack": 0.0}, {"atom": "Ge50", "bonds_angstrom": {"Ge41": 2.493, "Ge57": 2.515, "Ge58": 2.526}, "bond_angles_degrees": [98.2, 99.0, 99.4], "iao_charge": -0.13, "iao_charge_in_the_clean_stack": 0.0}], "distances_across_the_defect_angstrom": {"Ge37–Ge34": 3.0, "Ge37–Ge50": 3.15, "Ge53–Ge34": 3.16, "Ge53–Ge37": 3.16, "Ge34–Ge50": 3.2, "Ge53–Ge50": 3.44}, "largest_move_of_a_host_atom_angstrom": {"within 5 Å": 0.63, "beyond": 0.23}, "localised_orbitals": [{"eV": 0.31, "spin": "both", "filling": 1.0, "share_on_the_near_atoms": 0.51, "largest_shares": {"Ge34": 0.12, "Ge37": 0.1, "Ge43": 0.06, "Ge45": 0.05}}, {"eV": 0.56, "spin": "both", "filling": 1.0, "share_on_the_near_atoms": 0.52, "largest_shares": {"Ge50": 0.08, "Ge37": 0.07, "Ge53": 0.06, "Ge34": 0.05}}, {"eV": 0.88, "spin": "both", "filling": 1.0, "share_on_the_near_atoms": 0.53, "largest_shares": {"Ge53": 0.14, "Ge50": 0.1, "Ge47": 0.06, "Ge41": 0.06}}], "included_correction_for_periodic_images_eV": 0.92, "near_atoms_angstrom": {"Ge37": [1.01, 1.02, -1.13], "Ge34": [-1.1, -1.12, -1.08], "Ge53": [1.17, -1.19, 1.12], "Ge50": [-1.25, 1.26, 1.06], "Ge45": [2.65, 2.71, -0.14], "Ge25": [-2.81, -0.04, -2.57], "Ge26": [-0.05, 2.73, -2.68], "Ge57": [-2.83, 0.06, 2.61], "Ge60": [-0.01, -2.78, 2.67], "Ge61": [2.74, -0.07, 2.72], "Ge29": [2.68, -0.01, -2.81], "Ge47": [2.72, -2.77, 0.04], "Ge58": [-0.15, 2.8, 2.73], "Ge28": [-0.11, -2.74, -2.82], "Ge43": [-2.81, -2.77, -0.14], "Ge41": [-2.88, 2.85, 0.05], "Ge18": [-1.54, 1.36, -4.09]}}, "change of HSE06's formation energy in a cell of twice the area, eV": -0.27, "higher_forms_without_the_electronic_search": {"r²SCAN": [{"eV_higher": 1.06, "net_spin_moment_mu_B": 0}]}}], "HSE06's levels beyond that range, without the electronic search, eV": {"+2/+1": -0.58}, "charges_tried_and_not_held": {"r²SCAN": {"+4": "a hole lay in the stack's own filled states, wholly or in part", "+3": "a hole lay in the stack's own filled states, wholly or in part"}}, "agreement_of_the_functionals": {"formation_energies_of_one_sign": "6 of 6"}, "run_times": ["r²SCAN relaxation in our DFT code (215 atoms): 202 s on 16 vCPUs (AMD EPYC).", "search of the defect's forms with the learned potential PET-MAD, 2 runs (214 atoms): 209 to 246 s each on 16 vCPUs (AMD EPYC).", "r²SCAN single point with a search for lower states in our DFT code (215 atoms): 225 s on 32 vCPUs (AMD EPYC).", "r²SCAN rough single points on the proposed forms in our DFT code, 3 runs (214 atoms): 223 to 347 s each on 16 vCPUs (Intel Xeon).", "r²SCAN relaxation in our DFT code, 58 runs (214 to 215 atoms): 14 to 59 s each on one H100.", "relaxations with a learned potential, and not DFT, 12 runs (214 atoms): 5 to 17 s each on one shared H100.", "r²SCAN single point with a search for lower states in our DFT code, 6 runs (214 atoms): 18 to 30 s each on one H100.", "HSE06 relaxation in our DFT code (215 atoms): 27 s on one H200.", "HSE06 single point with a search for lower states in our DFT code (215 atoms): 64 s on one H200.", "HSE06 relaxation in our DFT code, 14 runs (214 to 430 atoms): 22 to 326 s each on one H100.", "HSE06 single point with a search for lower states in our DFT code, 16 runs (214 atoms): 56 to 137 s each on one H100.", "HISS single point with a search for lower states in our DFT code, 6 runs (214 atoms): 83 to 108 s each on one H100.", "HISS single point with a search for lower states in our DFT code (215 atoms): 97 s on one H200.", "TASK single point with a search for lower states in our DFT code, 6 runs (214 atoms): 19 to 32 s each on one H100.", "TASK single point with a search for lower states in our DFT code (215 atoms): 187 s on 32 vCPUs (AMD EPYC)."]}